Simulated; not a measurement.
{"formula": "CeMn4S8", "space_group": "R-3m", "property": "a calculation that gave no result", "of": {"calculation": "magnetocrystalline anisotropy", "settings": {"functional": "r2SCAN", "self-consistent": false}}, "method": {"name": "magnetocrystalline anisotropy, for the crystal as relaxed in r²SCAN", "program": "dft"}, "notes": ["The remaining notes are on the crystal's structure and ground state.", "r²SCAN leaves the 4f electron of trivalent Ce at the Fermi level, which can make an insulator a metal. A partly filled 4f shell has several states in r²SCAN, and a calculation can end in one that is up to 0.1 eV per atom above the lowest.", "Without a U, r²SCAN can turn an insulating sulfide or selenide with moments into a metal, as r²SCAN did GaV₄S₈ in our tests, though most such metals had no gap in HSE06 either.", "r²SCAN can give a metal moments that are too large, or that the real one lacks, and can choose the wrong order."], "caution": "The crystal's structure or ground state is in some doubt; see the notes after the results.", "structure": {"cell": {"a": 7.037, "c": 19.337}, "sites": [["Ce", "3a", 0, 0, 0], ["Mn", "3b", 0, 0, 0.5], ["Mn", "9d", 0.5, 0, 0.5], ["S", "6c", 0, 0, 0.2324], ["S", "18h", 0.1654, 0.8346, 0.0963]], "relaxed_in": "r²SCAN", "starting_structure": "a calculated one from the Alexandria database"}, "ground_state": {"method": "r²SCAN", "program": "dft", "energy_above_hull_meV_per_atom": 73, "magnetic_order": "ferrimagnetic", "kind_of_order_is_decided_in_this_method": false}, "notes_on_the_results": {"notes": ["The anisotropy is not settled, since the spins' response to spin–orbit coupling comes out unstable. An unstable response may be the method's fault, or the calculated collinear order may be no minimum.", "The remaining notes are on the crystal's structure and ground state.", "The magnetic order is undecided, since the lowest states are too close to rank with confidence.", "In its magnetic order, a distortion strains the crystal by up to 0.9% and shifts atoms by up to 0.07 Å, which is averaged out in the structure that is given."]}, "run_times": {"this_calculation": ["r²SCAN single point with force-theorem magnetic anisotropy, stopped by an error, 3 runs (13 atoms, 135 k-points, spin-polarised): 1.8 to 5.3 min each on 16 vCPUs (Intel Xeon), summing to 10 min."]}}